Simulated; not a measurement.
{"formula": "Mo2O3", "space_group": "R-3c", "property": "core-level binding energy in X-ray photoemission", "of": {"line": "Mo 3d5/2"}, "method": {"name": "r²SCAN+U (U = 2.7 eV on Mo) without the valence electrons' spin–orbit coupling, with a core electron taken out of one atom in a supercell of 80 atoms, and the valence electrons relaxed (ΔSCF)", "program": "dft", "known_error": "We have set no line with a U against a measurement. Without one, r²SCAN's own energies in crystals with a gap were usually too high, by up to 1.3 eV for a 1s line and 3.8 for others."}, "notes": ["The spins were started in the crystal's antiferromagnetic order. The calculated moment on Mo, if it is real, would split the line into a multiplet. The hole's spin is lined up with it in the cheaper way, and only that one energy is given. Whether the hole leaves its atom in the same spin state isn't checked.", "Counted from the valence band's top, an energy tells as much of that top as of the atom's charge, and a spectrum that is counted from the Fermi level would lie higher.", "The energies are the calculation's own, with no measured line to set their scale. In the supercell, the DFT code's search for a lower state of the electrons was off. Satellites, vibrations and surfaces are left out.", "The remaining notes are on the crystal's structure and ground state.", "The gap in r²SCAN+U may be too narrow, but a U on Mo or W can also open a gap in a crystal that is really a metal.", "r²SCAN+U can choose the wrong magnetic order, or give one to a crystal that really has none."], "caution": "The crystal's structure or ground state is in some doubt; see the notes after the results.", "values": {"binding_energy_from_the_valence_band_top_eV": 229.14, "counted_from": "the valence band's top"}, "structure": {"cell": {"a": 5.293, "c": 14.885}, "sites": [["Mo", "12c", 0, 0, 0.1546], ["O", "18e", 0.3099, 0, 0.25]], "relaxed_in": "r²SCAN+U (U = 2.7 eV on Mo)", "starting_structure": "a calculated one from the Open Quantum Materials Database"}, "ground_state": {"method": "r²SCAN+U", "program": "dft", "energy_above_hull_meV_per_atom": 0, "magnetic_order": "antiferromagnetic"}, "notes_on_the_results": {"notes": ["The same calculation in plain r²SCAN gives 229.25 eV.", "The hole leaves the supercell charged. The DFT code adds 0.35 eV for its periodic images, with the electrons' permittivity of 6.0 to 6.3 that it gives in PBEsol+U.", "The remaining notes are on the crystal's structure and ground state.", "The crystal's relaxation moved far from the starting structure.", "The lowest calculated mixture of competing phases rests on the fitted energy of Mo, with which that metal's compounds are usually off by 0.1 eV for each of its atoms, and seldom by over 0.3. Alloys and other metal-rich compounds of Mo are left out in r²SCAN+U, and one of them might lower the mixture.", "A U works against bonds between atoms of Mo or W, and favours moments in their place. In this crystal, atoms of Mo or W have moments, and their polyhedra share edges or faces. Not all such neighbours really bond. But if these do, their moments, their couplings and the gap may be false, and a form with shorter bonds may be more stable. An oxide may also seem much more stable than it is: of 36 with such moments, the U lowered the energy above the hull in 28, and by over 100 meV per atom in 11."]}, "run_times": {"this_property": ["r²SCAN+U single point (10 atoms, 72 k-points, spin-polarised): 10 s on 4 vCPUs (AMD EPYC).", "PBEsol+U DFPT permittivity and Born charges with their ground state (10 atoms, 108 k-points, further k-points of its own for the field's response, spin-polarised): 17 s on 16 vCPUs (AMD EPYC).", "pydefect, image-charge correction: 3 s on 4 vCPUs (AMD EPYC).", "r²SCAN+U ΔSCF core-level binding energy from a ground state and a core-hole run (80 atoms, 9 k-points, spin-polarised): 2.6 min on 16 vCPUs (AMD EPYC).", "r²SCAN single point (10 atoms, 72 k-points, spin-polarised): 9 s on 4 vCPUs (AMD EPYC).", "r²SCAN ΔSCF core-level binding energy from a ground state and a core-hole run (80 atoms, 9 k-points, spin-polarised): 2.1 min on 16 vCPUs (AMD EPYC).", "Together these used 83 vCPU-minutes."]}}